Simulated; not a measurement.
{"formula": "ScPtAl", "space_group": "Pnma", "property": "plasma frequency and Fermi velocity", "method": {"name": "r²SCAN", "program": "The DFT code and BoltzTraP2 26.3.1", "known_error": "In our tests on 28 metals, its plasma frequencies missed the measured ones by 13% in the median and were mostly too high, most of all in the magnets Fe and FeSn, at 1.7 and 2.6 times the measured."}, "notes": ["BoltzTraP2 interpolated the bands from 1144 irreducible k-points. The sums over the Fermi surface are at 300 K, without spin–orbit coupling. The plasma frequency is Drude's, unscreened. All electrons are taken to have one mean free path λ, which isn't calculated. Correlations that make electrons heavier are left out."], "caution": "The crystal's structure or ground state is in some doubt; see the notes after the results.", "structure": {"cell": {"a": 6.468, "b": 4.301, "c": 7.535}, "sites": [["Sc", "4c", 0.0258, 0.25, 0.1827], ["Pt", "4c", 0.2623, 0.25, 0.8847], ["Al", "4c", 0.1496, 0.25, 0.5621]], "relaxed_in": "r²SCAN", "starting_structure": "a calculated one from the Open Quantum Materials Database"}, "values": {"plasma_frequency_eV": 3.73, "rms_fermi_velocity_1e5_m_per_s": 4.62, "resistivity_times_mean_free_path_1e-16_ohm_m2": 17.8, "lowest_plasma_frequency_eV": 2.84, "highest_plasma_frequency_eV": 4.21, "resistivity_times_mean_free_path_along_best_axis_1e-16_ohm_m2": 14.9, "resistivity_times_mean_free_path_along_worst_axis_1e-16_ohm_m2": 29.3}, "ground_state": {"method": "r²SCAN", "program": "dft", "energy_above_hull_meV_per_atom": 0, "magnetic_order": "none"}, "notes_on_the_results": {"notes": ["The plasma frequency is 4.21 eV along a, 3.99 along b and 2.84 along c, with a root mean square of 3.73.", "The resistivity times λ is 14.9 × 10⁻¹⁶ Ω m² along a, 15.0 along b and 29.3 along c, with a harmonic mean of 17.8.", "The remaining notes are on the crystal's structure and ground state.", "Learned potentials relaxed some other structures of this formula and put them higher, and DFT didn't calculate them, so one may still be lower."]}, "run_times": {"this_property": ["r²SCAN single point with band energies, 7 runs (12 atoms, 224 k-points): from 10 s (bands at 180 k-points) to 45 s (bands at 1,144 k-points) on 16 vCPUs, summing to 2.4 min.", "BoltzTraP2, band interpolation and Boltzmann transport, 4 runs (12 atoms, 8 bands): from 5 s (75 irreducible k-points) to 13 s (1,144 irreducible k-points) on 4 vCPUs (AMD EPYC), summing to 29 s.", "Together these used 40 vCPU-minutes."]}}